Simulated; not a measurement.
{"formula": "Mg6RuO8", "space_group": "Fm-3m", "property": "Bader charges", "method": {"name": "r²SCAN, with Bader's analysis of the density", "program": "our DFT code", "known_error": "In our tests on over 100 crystals, our DFT code's and VASP's mean charges of an element differed by 0.01 e in the median, and by about 0.3 e at most, in perchlorates, where our DFT code's match a calculation with all the electrons."}, "notes": ["Sites are numbered by element in the order of the structure's list, and are given only where an element's atoms differ by 0.05 e or more.", "A Bader charge is not an oxidation state: in a salt it's usually smaller, and in an alloy it also counts how the atoms share the space.", "Our own script averages the atoms' charges, and gives any maximum of the density on a bond between two like atoms of a non-metal or metalloid to those atoms.", "The remaining notes are on the crystal's structure and ground state.", "r²SCAN can choose the wrong magnetic order, or give one to a crystal that really has none."], "caution": "The crystal's structure or ground state is in some doubt; see the notes after the results.", "structure": {"cell": {"a": 8.447}, "sites": [["Mg", "24d", 0, 0.25, 0.25], ["Ru", "4a", 0, 0, 0], ["O", "8c", 0.25, 0.25, 0.25], ["O", "24e", 0.2369, 0, 0]], "relaxed_in": "r²SCAN", "starting_structure": "a calculated one, made by putting other elements into a structure from the Materials Project or the Crystallography Open Database and relaxing it with the learned potential PET-OMat"}, "values": {"mean_charges_e": {"Mg": 1.75, "Ru": 1.72, "O": -1.53}, "charges_of_unlike_sites_e": {"O1": -1.74, "O2": -1.46}, "mean_basin_volumes_Å3": {"Mg": 4.6, "Ru": 10.3, "O": 14.1}}, "ground_state": {"method": "r²SCAN", "program": "our DFT code", "energy_above_hull_meV_per_atom": 38, "magnetic_order": "antiferromagnetic"}, "notes_on_the_results": {"notes": ["The remaining notes are on the crystal's structure and ground state.", "In its magnetic order, a distortion strains the crystal by up to 0.7% and shifts atoms by up to 0.03 Å, which is averaged out in the structure that is given.", "Without a U, the gap in r²SCAN of a compound with moments on an open d shell can be several times too narrow.", "The ground state leaves out spin–orbit coupling, which is strong on Ru, and can change or remove the moments, and with them the order and any gap."]}, "run_times": {"this_property": ["Our DFT code, r²SCAN single point with Bader charges (30 atoms, 150 k-points, spin-polarised): 28 s on 16 vCPUs (AMD EPYC)."]}}